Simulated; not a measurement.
{"formula": "CsReO4", "space_group": "I4_1/amd", "property": "lattice thermal conductivity", "of": {"temperature_K": 300}, "method": {"name": "harmonic phonons by finite displacements in r²SCAN", "program": "Our DFT code for the forces and phonopy 4.13 for the interpolation, with our own scripts for the force constants and sums", "known_error": "In our tests of r²SCAN, 11 of 136 crystals with a measured structure had an imaginary mode, and in 7 crystals whose lowest mode was at 20i to 73i cm⁻¹, VASP's lay within 9 cm⁻¹ of it."}, "notes": ["The values leave out spin–orbit coupling.", "The remaining notes are on the crystal's structure and ground state.", "A real form can lie above another if it is made at high pressure or temperature. DFT can also misrank two forms, as r²SCAN puts rutile above anatase, and hcp Co above bcc.", "The gap in r²SCAN is typically 20 to 30% too narrow, by our tests."], "caution": "Some of these results are doubtful; see the notes after them.", "structure": {"origin_choice": 2, "cell": {"a": 5.912, "c": 14.749}, "sites": [["Cs", "4a", 0, 0.75, 0.125], ["Re", "4b", 0, 0.25, 0.375], ["O", "16h", 0, 0.0101, 0.3079]], "relaxed_in": "r²SCAN", "starting_structure": "a calculated one from the Materials Project"}, "values": {"conductivity_W_per_m_K": null}, "ground_state": {"method": "r²SCAN", "program": "our DFT code", "energy_above_hull_meV_per_atom": 10, "magnetic_order": "none"}, "notes_on_the_results": {"notes": ["No conductivity was calculated, since the Boltzmann equation needs every phonon to be real.", "There are imaginary modes at 3 of the 4 wavevectors that were calculated. The lowest calculated mode is 49i cm⁻¹ at Γ. It has 100% of its kinetic energy on O, and moves the atoms mostly perpendicular to c. O moves furthest. So the crystal would distort at 0 K, unless zero-point motion prevents it. Heat can make such a structure stable, which harmonic phonons can't show.", "The remaining notes are on the crystal's structure and ground state.", "The crystal lies 10 meV per atom above another structure of this formula, one from the Materials Project in space group Pnma."]}, "run_times": {"this_property": ["Our DFT code, r²SCAN single point, 9 runs (12 atoms, 4×4×4 k-mesh): 11 to 21 s each on 4 vCPUs (AMD EPYC), summing to 3.0 min.", "Our DFT code, r²SCAN single point, 19 runs (24 atoms, 32 k-points): 9 to 17 s each on 16 vCPUs (AMD EPYC), summing to 3.7 min.", "Our DFT code, r²SCAN DFPT permittivity and Born charges with their ground state (12 atoms, 32 k-points, further k-points of its own for the field's response): 14 s on 4 vCPUs (Intel Xeon 6975P-C).", "phonopy, phonon spectrum and thermal properties from given force constants (12 atoms): 4 s on 4 vCPUs (AMD EPYC).", "phonopy, phonon density of states from given force constants (12 atoms): 3 s on 4 vCPUs (AMD EPYC).", "Together these used 73 vCPU-minutes."]}}